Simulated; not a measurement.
{"fragment": "CHCO", "formula": "C2HO", "face": "Ru(0001)", "about": "Part of a network of reactions for the thermal atomic layer deposition of Ru on itself. The slab was cut from the crystal at rev-vdW-DF2's lattice (a = 2.711, c = 4.276 Å), and is 6.4 Å thick, with its lowest 50% of atoms held. In rev-vdW-DF2's tests of this slab with Cl, CO and an adatom, a finer k-mesh than the energies' moved an energy of adsorption by up to 0.01 eV (0.5%), a wider cell (where the site was the same) by 0.01 eV (0.6%), and more held layers by 0.07 eV (3.3%), where the percentages are of those energies' mean size.", "method": "Plane-wave PAW DFT. rev-vdW-DF2 made the structures and vibrations, from starts that learned potentials proposed, and r²SCAN+rVV10, optB88-vdW and RPBE are single points on those structures. optB88-vdW is close kin to rev-vdW-DF2, so their agreement shows little, and RPBE has no dispersion, so it binds large fragments too weakly. A star marks what is adsorbed. Each fragment is alone in its cell on a clean face, where a film that grows is crowded and rough. Energies are electronic, with no zero-point energy unless they say so. The slab is Ru64, with its lowest 32 atoms held, in a cell of 1.02 nm² by 22.5 Å, with a dipole correction. Its k-mesh is 2×2 shifted for structures and 3×3 shifted for energies, which are extrapolated from a Gaussian smearing of 0.2 eV. Each energy had a search for lower electronic states. rev-vdW-DF2's also tested for a magnet, and the other methods have spin only where it found one. Free molecules and solids were relaxed in rev-vdW-DF2 too, in cells and meshes of their own, and each method has one cutoff for them and the slab. Atoms count as bonded within 1.22 times the sum of their covalent radii plus 0.1 Å, and hollows of different stacking aren't told apart. Wavenumbers are with the slab held still, so by the reduced mass the stretch of a bond to one of its atoms is too low, by up to about half where that atom is much the lighter.", "search": "The learned potential PET-MAD relaxed 48 starts, which were made by docking it at random sites. It then tried 32 changes to the lowest. Another learned potential relaxed 96 more starts. DFT relaxed 4 of the proposed structures.", "known_errors": ["Against 9 binding energies of H, O and small molecules on Ru, Rh and Ir, derived from measurements, the mean absolute error was 0.33 eV (29% of the mean size) in rev-vdW-DF2, 0.49 (43%) in r²SCAN+rVV10, 0.33 (29%) in optB88-vdW and 0.29 (25%) in RPBE. In rev-vdW-DF2, all of them were too strong. RPBE's error is mostly that of NH₃ and two alkanes, which it binds too weakly or not at all. In rev-vdW-DF2, 7 differences between them of over 0.2 eV (0.61 on average) were 25% off, and 100% had the right sign. So rev-vdW-DF2 missed our pass mark (0.2 eV and 25%, with differences under 50% off and 85% right in sign). Trends between faces are barely tested. No measured case had a halogen, a precursor or a large ligand, or was on Mo or a compound.", "A random 75 early fragments were searched again, about three times as hard and from another seed. In rev-vdW-DF2 that found a state over 0.1 eV lower (3% of a mean formation energy) in 6 of them, by at most 0.8 eV. The larger ones among them had had about 50 to 65 starts on PET-MAD, where later ones have 112."], "formation_energy_eV": {"reaction": "2 CH4(g) + H2O(g) → CHCO* + 4.5 H2(g)", "rev-vdW-DF2": 2.04, "r²SCAN+rVV10": 2.25, "optB88-vdW": 2.13, "RPBE": 3.04, "range": "1.00 eV, 42% of their mean size (0.21 eV without RPBE)", "signs": "agree"}, "in_rev-vdW-DF2": {"bonded": "C to 3 Ru (×2); O to 1 Ru", "bonds_to_the_slab_Å": {"C1–Ru(s)": [2.18, 2.22, 2.23], "C3–Ru(s)": [2.16, 2.17, 2.21], "O4–Ru(s)": [2.2]}, "own_bonds_Å": {"C1–H2": 1.1, "C1–C3": 1.42, "C3–O4": 1.27}, "bader_charge_e": -0.84, "bader_charges_e": {"C1": -0.37, "H2": 0.1, "C3": 0.44, "O4": -1.01}, "work_function_eV": {"clean": 5.3, "with_it": 5.26}, "d_band_centre_of_the_bonded_atoms_when_clean_eV": -1.46, "largest_move_of_a_slab_atom_Å": 0.11, "wavenumbers_cm-1": "145 169 268 273 353 392 563 738 874 975 1442 3013", "poses_and_their_eV_above_it_on_the_structures_mesh": [["C to 3 Ru (×2); O to 1 Ru", 0.0], ["C to 3 Ru (×2); O to 1 Ru", 0.13]], "structure_Å": "C1 0.00 0.00 1.59; H2 0.40 0.23 2.59; C3 -1.22 -0.72 1.49; O4 -2.15 -1.25 2.18; Ru(s) 0.13 -1.59 0.04; Ru(s) -1.31 0.91 0.05; Ru(s) 1.36 0.77 0.06; Ru(s) -2.69 -1.56 0.06"}, "run_times": ["a search for a fragment's poses with the learned potential PET-MAD (68 atoms): 109 s on 16 vCPUs (AMD EPYC).", "relaxations with a learned potential, and not DFT (68 atoms): 16 s on one shared H100.", "rev-vdW-DF2 relaxation of a slab, 5 runs (64 to 68 atoms): 29 to 99 s each on 16 vCPUs (AMD EPYC).", "rev-vdW-DF2 single point on a slab, with a search for lower electronic states, 3 runs (64 to 68 atoms): 16 to 310 s each on 16 vCPUs (AMD EPYC).", "r²SCAN+rVV10 single point on a slab, with a search for lower electronic states, 2 runs (64 to 68 atoms): 125 to 130 s each on 16 vCPUs (AMD EPYC).", "optB88-vdW single point on a slab, with a search for lower electronic states, 2 runs (64 to 68 atoms): 32 to 40 s each on 16 vCPUs (AMD EPYC).", "RPBE single point on a slab, with a search for lower electronic states, 2 runs (64 to 68 atoms): 24 to 33 s each on 16 vCPUs (AMD EPYC).", "rev-vdW-DF2 force constants of an adsorbate by finite differences in the DFT code (68 atoms): 242 s on 16 vCPUs (AMD EPYC)."]}